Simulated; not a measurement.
{"material": "amorphous Co₅₀Fe₂₁Ta₁₇Nb₁₂", "nominal_atomic_percent": {"Co": 50.0, "Fe": 21.0, "Nb": 12.0, "Ta": 17.0}, "how_its_cells_were_made": "The learned potential PET-OMat-S 1.0 cooled 4 melts of about 100 atoms (starting temperature 2000 to 2100 K) at 16 to 17 K/ps, with its pressure corrected to DFT's, to 45% of their starting temperature, and then to 300 K in a few ps. VASP, in r²SCAN at one k-point, with collinear spin from a ferromagnetic start, then relaxed each glass's atoms and volume at 0 K. So fast a quench leaves more disorder than a real glass has, and the composition may really crystallise or unmix.", "cell": "Number 1 of 3. One cell's values scatter about the glass's.", "atoms_in_the_cell": {"Co": 49, "Fe": 21, "Nb": 12, "Ta": 17}, "structure": {"method": "A learned potential's quench, relaxed in r²SCAN by VASP.", "cubic_cell_side_angstrom": 10.912, "positions_angstrom": {"Co": [[9.17, 4.71, 6.23], [6.67, 7.7, 1.04], [0.08, 7.68, 8.58], [1.94, 1.59, 4.9], [7.61, 5.09, 1.52], [9.09, 8.97, 8.78], [8.34, 10.68, 7.34], [7.31, 2.63, 1.57], [8.75, 6.53, 8.01], [5.57, 0.17, 4.53], [7.81, 4.3, 8.27], [7.86, 5.67, 10.21], [6.1, 3.66, 10.16], [0.05, 1.85, 9.52], [7.69, 9.97, 0.98], [1.66, 9.38, 1.15], [6.0, 6.06, 8.65], [1.51, 10.82, 3.03], [10.66, 7.53, 2.11], [3.46, 5.82, 2.49], [0.4, 3.89, 7.61], [5.78, 0.71, 2.0], [0.44, 9.91, 9.97], [3.99, 2.29, 8.16], [8.92, 2.69, 4.74], [3.15, 9.71, 10.42], [6.46, 2.33, 3.89], [7.39, 1.09, 5.71], [0.39, 3.52, 0.49], [9.77, 5.49, 3.72], [9.81, 5.52, 1.01], [8.67, 6.93, 5.38], [2.87, 3.44, 1.28], [1.4, 1.79, 7.13], [10.6, 1.11, 3.61], [6.39, 7.25, 4.8], [6.91, 5.68, 6.49], [3.63, 7.12, 9.82], [3.31, 9.96, 4.32], [2.86, 3.78, 3.9], [6.9, 1.08, 10.8], [3.68, 10.26, 1.82], [2.26, 5.9, 4.85], [4.73, 0.21, 9.07], [0.17, 7.24, 4.62], [1.15, 2.53, 2.64], [9.91, 1.4, 1.02], [5.43, 9.82, 0.16], [2.06, 8.89, 8.54]], "Fe": [[3.98, 4.75, 9.16], [5.79, 6.42, 2.73], [5.35, 4.1, 7.43], [5.86, 10.74, 6.93], [4.82, 4.99, 4.82], [2.3, 0.53, 9.09], [7.63, 9.6, 4.98], [6.81, 7.9, 9.73], [7.1, 3.33, 6.1], [0.15, 10.73, 7.74], [0.16, 6.04, 6.65], [4.55, 6.54, 6.69], [4.97, 8.96, 5.67], [10.02, 9.34, 3.98], [0.97, 10.28, 5.28], [2.03, 6.2, 8.38], [2.46, 5.33, 0.09], [6.86, 10.14, 9.15], [3.92, 7.86, 1.2], [4.09, 7.36, 4.19], [9.7, 0.41, 5.56]], "Nb": [[1.06, 5.22, 2.46], [4.38, 1.73, 0.05], [1.19, 7.39, 10.88], [5.74, 9.22, 2.9], [7.4, 4.8, 4.04], [10.26, 9.94, 1.57], [5.21, 5.73, 0.31], [5.21, 3.73, 2.3], [2.26, 8.07, 6.24], [4.57, 2.27, 5.63], [2.07, 3.21, 9.46], [10.54, 5.22, 9.5]], "Ta": [[9.98, 8.68, 6.46], [1.9, 8.15, 3.19], [9.18, 7.74, 10.82], [2.74, 4.23, 6.64], [9.09, 0.29, 9.8], [8.69, 3.14, 10.38], [3.2, 10.84, 6.71], [9.56, 3.33, 2.42], [3.59, 1.48, 3.0], [4.59, 8.74, 8.34], [6.68, 1.86, 8.35], [1.57, 1.03, 0.65], [8.12, 0.54, 3.07], [8.3, 7.63, 2.91], [0.34, 3.56, 5.0], [9.43, 2.29, 7.43], [7.11, 8.25, 7.14]]}}, "density": {"method": "The volume that VASP's r²SCAN gave after the learned potential's quench.", "known_error": "Against 31 measured amorphous metals it was 3% high on average, and its root-mean-square error in a change was 9%.", "g_per_cm3": 10.5}}